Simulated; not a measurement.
{"formula": "La2CuFeO6", "space_group": "R-3", "property": "electric field gradients and quadrupole couplings", "method": {"name": "r²SCAN+U (U = 3 eV on Cu and 2.5 eV on Fe)", "program": "dft", "known_error": "In our tests on 74 crystals, none a known magnet or with a U, 83 quadrupole couplings lay typically 10% from the measured ones, but small ones can be far off, and in four salts with nearly degenerate d orbitals Fe's Mössbauer splittings were mostly 1.6 to 3 times too large."}, "notes": ["The gradients are for atoms at rest. Vzz is the tensor's principal value of largest size. A coupling is the size of eQVzz/h, for the isotope's tabulated quadrupole moment Q (Stone, IAEA, INDC(NDS)-0833, 2021).", "The gradients are those of the magnetic state, whose order, uneven filling of the orbitals or slight distortion can give a site a gradient or an asymmetry that the structure's symmetry forbids. Where it makes a site's atoms differ, the largest is given. An NQR line leaves out the hyperfine field of that order, which would split it.", "The remaining notes are on the crystal's structure and ground state.", "In our tests on ten oxides and oxychlorides of divalent Cu, the gap in r²SCAN with a U missed measured ones by 0.4 eV on average, and was from 1.0 too narrow to 0.4 too wide.", "r²SCAN+U can choose the wrong magnetic order, or give one to a crystal that really has none.", "Where Cu is beyond divalent, the gap and the moments can be false: r²SCAN with a U gave both to LaCuO₃, whose films are paramagnetic metals (Wang et al., arXiv:2504.07369, 2025)."], "structure": {"cell": {"a": 5.545, "c": 13.3}, "sites": [["La", "6c", 0, 0, 0.2496], ["Cu", "3a", 0, 0, 0], ["Fe", "3b", 0, 0, 0.5], ["O", "18f", 0.0024, 0.4397, 0.2497]], "relaxed_in": "r²SCAN+U (U = 3 eV on Cu and 2.5 eV on Fe)", "starting_structure": "a calculated one, made by putting other elements into a structure from the Materials Project or the Crystallography Open Database and relaxing it with the learned potential PET-OMat"}, "values": {"sites": {"La": {"Vzz_1e21_V_per_m2": 7.88, "asymmetry": 0.0, "isotope": "139La", "quadrupole_coupling_size_MHz": 39.2, "highest_NQR_line_MHz": 8.41}, "Cu": {"Vzz_1e21_V_per_m2": -0.056, "asymmetry": 0.0, "Vzz_axis": "along c", "isotope": "63Cu", "quadrupole_coupling_size_MHz": 0.3, "highest_NQR_line_MHz": 0.15}, "Fe": {"Vzz_1e21_V_per_m2": 0.79, "asymmetry": 0.0}, "O": {"Vzz_1e21_V_per_m2": 7.6, "asymmetry": 0.13, "isotope": "17O", "quadrupole_coupling_size_MHz": 4.71, "highest_NQR_line_MHz": 1.41}}}, "ground_state": {"method": "r²SCAN+U", "program": "dft", "energy_above_hull_meV_per_atom": 0, "magnetic_order": "ferrimagnetic"}, "notes_on_the_results": {"notes": ["By Löwdin's projections, Cu's d orbitals hold 9.13 electrons, and dxy + dx²−y² − (dxz + dyz)/2 − dz² is −0.02, with z along the axis of Vzz. These counts move charge from anions to cations, so they compare only between sites with like neighbours, and to about 0.03 electron. A positive imbalance makes Vzz more positive, but uneven p orbitals, which aren't counted, often outweigh it."]}, "run_times": {"this_property": ["r²SCAN+U single point with electric field gradients (10 atoms, 7×7×7 k-mesh, spin-polarised): 44 s on 4 vCPUs (AMD EPYC).", "r²SCAN+U single point (10 atoms, 7×7×7 k-mesh, spin-polarised): 52 s on 4 vCPUs (AMD EPYC).", "Together these used 6.4 vCPU-minutes."]}}